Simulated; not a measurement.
{"formula": "C22H28Cl6O9", "space_group": "R3m", "property": "electric field gradients and quadrupole couplings", "method": {"name": "r²SCAN+rVV10", "program": "dft", "known_error": "In our tests on 74 crystals, 83 quadrupole couplings of various elements lay typically 10% from the measured ones, and within 25% four times in five, though small ones can be far off."}, "notes": ["The gradients are for atoms at rest. Vzz is the tensor's principal value of largest size. A coupling is the size of eQVzz/h, for the isotope's tabulated quadrupole moment Q (Stone, IAEA, INDC(NDS)-0833, 2021). A site's number counts its element's sites in the structure's order.", "Our tests had no ²H. Where water or a CH₃, NH₃ or NH₄ group turns, a measured coupling is an average, and can be far smaller.", "The remaining notes are on the crystal's structure and ground state.", "In a crystal of molecules, the gap in r²SCAN+rVV10 was typically 35 to 45% narrower than by G₀W₀ in our tests."], "caution": "Some of these results are doubtful; see the notes after them.", "structure": {"cell": {"a": 18.441, "c": 6.704}, "sites": [["C", "3a", 0, 0, 0], ["C", "9b", 0.1532, 0.8468, 0.7772], ["C", "18c", 0.0327, 0.1866, 0.6062], ["C", "18c", 0.0577, 0.2546, 0.7682], ["C", "18c", 0.0758, 0.2237, 0.4103], ["H", "3a", 0, 0, 0.8384], ["H", "9b", 0.1758, 0.8242, 0.6551], ["H", "18c", 0.023, 0.3508, 0.5133], ["H", "18c", 0.0334, 0.2223, 0.9105], ["H", "18c", 0.0527, 0.2494, 0.2987], ["H", "18c", 0.1858, 0.484, 0.2668], ["O", "9b", 0.0687, 0.9313, 0.668], ["O", "18c", 0.0233, 0.3065, 0.7263], ["Cl", "9b", 0.1851, 0.8149, 1.0003], ["Cl", "9b", 0.2807, 0.7193, 0.7523]], "relaxed_in": "r²SCAN+rVV10", "starting_structure": "a measured one from the Crystallography Open Database"}, "values": {"sites": {"C1": {"Vzz_1e21_V_per_m2": -4.51, "asymmetry": 0.0}, "C2": {"Vzz_1e21_V_per_m2": 4.72, "asymmetry": 0.04}, "C3": {"Vzz_1e21_V_per_m2": 3.44, "asymmetry": 0.28}, "C4": {"Vzz_1e21_V_per_m2": 3.38, "asymmetry": 0.34}, "C5": {"Vzz_1e21_V_per_m2": 2.55, "asymmetry": 0.63}, "H1": {"Vzz_1e21_V_per_m2": 2.61, "asymmetry": 0.0, "isotope": "2H", "quadrupole_coupling_size_MHz": 0.181, "highest_NQR_line_MHz": 0.135}, "H2": {"Vzz_1e21_V_per_m2": 2.69, "asymmetry": 0.03, "isotope": "2H", "quadrupole_coupling_size_MHz": 0.186, "highest_NQR_line_MHz": 0.141}, "H3": {"Vzz_1e21_V_per_m2": 3.02, "asymmetry": 0.18, "isotope": "2H", "quadrupole_coupling_size_MHz": 0.209, "highest_NQR_line_MHz": 0.166}, "H4": {"Vzz_1e21_V_per_m2": 2.59, "asymmetry": 0.05, "isotope": "2H", "quadrupole_coupling_size_MHz": 0.179, "highest_NQR_line_MHz": 0.137}, "H5": {"Vzz_1e21_V_per_m2": 2.95, "asymmetry": 0.04, "isotope": "2H", "quadrupole_coupling_size_MHz": 0.204, "highest_NQR_line_MHz": 0.155}, "H6": {"Vzz_1e21_V_per_m2": 2.78, "asymmetry": 0.05, "isotope": "2H", "quadrupole_coupling_size_MHz": 0.192, "highest_NQR_line_MHz": 0.146}, "O1": {"Vzz_1e21_V_per_m2": -19.6, "asymmetry": 0.81, "isotope": "17O", "quadrupole_coupling_size_MHz": 12.2, "highest_NQR_line_MHz": 3.32}, "O2": {"Vzz_1e21_V_per_m2": -16.0, "asymmetry": 0.94, "isotope": "17O", "quadrupole_coupling_size_MHz": 9.9, "highest_NQR_line_MHz": 2.64}, "Cl1": {"Vzz_1e21_V_per_m2": 33.7, "asymmetry": 0.02, "Vzz_axis": "towards a neighbouring C", "isotope": "35Cl", "quadrupole_coupling_size_MHz": 66.5, "highest_NQR_line_MHz": 33.3}, "Cl2": {"Vzz_1e21_V_per_m2": 38.1, "asymmetry": 0.01, "Vzz_axis": "towards a neighbouring C", "isotope": "35Cl", "quadrupole_coupling_size_MHz": 75.2, "highest_NQR_line_MHz": 37.6}}}, "ground_state": {"method": "r²SCAN+rVV10", "program": "dft", "energy_above_hull_meV_per_atom": 286, "magnetic_order": "none"}, "notes_on_the_results": {"notes": ["By Löwdin's projections, Cl1's p orbital along the axis of Vzz holds 1.31 electrons, and the two across it 1.96 each on average; Cl2's p orbital along the axis of Vzz holds 1.24 electrons, and the two across it 1.94 each on average. These counts move charge from anions to cations, so they compare only between sites with like neighbours, and to about 0.03 electron. In our tests such counts followed large changes of a gradient, but not always those of about 10%.", "Where the asymmetry is near 1, Vzz's sign and axis say little.", "The remaining notes are on the crystal's structure and ground state.", "Its volume ends 5% smaller than in the measured structure from which it began. The calculation leaves out thermal and zero-point expansion."]}, "run_times": {"this_property": ["r²SCAN+rVV10 single point with electric field gradients (65 atoms, 56 k-points): 34 s on 16 vCPUs (Intel Xeon).", "r²SCAN+rVV10 single point (65 atoms, 56 k-points): 31 s on 16 vCPUs (AMD EPYC).", "Together these used 17 vCPU-minutes."]}}